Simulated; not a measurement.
{"formula": "MnAl", "space_group": "Pmma", "property": "surface energy and work function", "of": {"face": "(0 0 1)", "termination": "Al, with 2 Mn at 0.56 Å beneath it as cut"}, "method": {"name": "r²SCAN on a slab", "program": "dft", "known_error": "In our r²SCAN tests on four faces of Fe and Ni, work functions were 0.25 to 1.0 eV too low, and Fe's mean surface energy matched measurement; other magnets' are untested."}, "notes": ["The slab was started in the crystal's magnetic order, and no other was tried at the face.", "The surface stress is rough: in our test on one face of a metal, it went from 0.8 to 1.9 N/m with the mesh and the thickness.", "The moments are sizes, for each element's outermost atoms, however deep those lie. Each is within a sphere whose radius is about 0.4 of its atom's shortest bond, so a change in that bond at the face changes the value by that alone.", "The cut breaks 32.6 Mn–Al (2.67 to 2.69 Å), 10.9 Al–Al (2.78 Å) and 5.4 Mn–Mn (2.75 Å) bonds per nm², for the two new faces together.", "The slab is bare and stoichiometric. A learned potential (PET-OMat) chose its cut and starting positions, from which r²SCAN relaxed it. A reconstruction may have been missed, and no other thickness was tried.", "The remaining notes are on the crystal's structure and ground state.", "r²SCAN can give a metal moments that are too large, or that the real one lacks, and can choose the wrong order.", "r²SCAN's large moments on Mn made several metals' volumes over 5% too large in our tests."], "caution": "The crystal's structure or ground state is in some doubt; see the notes after the results.", "structure": {"cell": {"a": 13.201, "b": 2.786, "c": 4.554}, "sites": [["Mn", "2e", 0.25, 0, 0.0574], ["Mn", "4i", 0.0821, 0, 0.6861], ["Al", "2f", 0.25, 0.5, 0.5624], ["Al", "4j", 0.0836, 0.5, 0.1872]], "relaxed_in": "r²SCAN", "starting_structure": "a calculated one from the Alexandria database", "slab": {"atoms": 48, "thickness_A": 18.2, "surface_cell": {"a": 2.79, "b": 13.2, "gamma": 90.0}}}, "values": {"surface_energy_J_per_m2": 1.63, "work_function_eV": 4.66, "tensile_surface_stress_averaged_over_directions_N_per_m": 1.0, "outer_atoms_move_out_from_slab_middle_A": {"Al": 0.1}, "moment_within_spheres_of_topmost_atoms_μB": {"Mn": 3.75}, "their_moment_within_spheres_in_the_crystal_μB": {"Mn": 3.18}}, "ground_state": {"method": "r²SCAN", "program": "dft", "energy_above_hull_meV_per_atom": 11, "magnetic_order": "antiferromagnetic"}, "notes_on_the_results": {"notes": ["Another cut of this face gives 1.57 J/m².", "The remaining notes are on the crystal's structure and ground state.", "The crystal lies 11 meV per atom above another structure of this formula, one from the Materials Project in space group P4/mmm."]}, "run_times": {"this_property": ["The learned potential PET-OMat, first guess at the structure, which DFT may not use (24 atoms): 9 s on 4 vCPUs (AMD EPYC).", "The learned potential PET-OMat, screening and relaxations of candidate slabs, 4 runs: from 73 s (at most 96 atoms, 1 face) to 2.0 min (at most 155 atoms, 5 faces) on 16 vCPUs, summing to 6.4 min.", "r²SCAN relaxation in a fixed cell, 5 runs (spin-polarised, cell with vacuum, 5 steps): from 46 s (24 atoms, 52 k-points) to 2.9 min (72 atoms, 26 k-points) on 16 vCPUs (AMD EPYC), summing to 9.0 min.", "r²SCAN single point, 8 runs (spin-polarised): from 26 s (24 atoms, 800 k-points) to 3.9 min (72 atoms, 40 k-points, cell with vacuum) on 16 vCPUs (AMD EPYC), summing to 12 min.", "Together these used 7.4 vCPU-hours.", "These runs were for 5 cuts of its faces together."]}}